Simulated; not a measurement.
{"formula": "TlScMo2O8", "space_group": "P-3m1", "property": "orbital make-up of the electronic states", "method": {"name": "r²SCAN, with Löwdin's projections of the states", "program": "our DFT code", "known_error": "In our tests on 61 crystals, our DFT code and VASP agreed within 0.05 eV on a centre and 1 point on a share nine times in ten, but another choice of orbitals often changes a share by 10 to 60% of itself, and typically moves a centre by 0.1 eV, or by 0.3 for an early metal's d and 0.7 for a metal's p."}, "notes": ["Our DFT code projects the states on free atoms' orbitals, made orthogonal by Löwdin's method, and our own script averages over energy, so counts and shares are approximate.", "A shell's centre is the mean energy of the middle 80% of its filled states, over all its element's atoms, and its marks are the means around their 10% and 90% points. Its count includes its share of the bonds, so a formally empty shell has one too.", "What a shell has below the lowest energy that is counted, as in the 2s bands of N, O and F, is left out, so its count can be short.", "Energies are from the valence-band top, and states are counted down to −12 eV, or −17 for Tl 6s. A shell may have gaps between its marks, so its centre is a mean and needn't be a level. Weight in a distant band can pull a mark far out, and the centre too.", "The shares of the highest filled and the lowest empty state are means over any states that are degenerate with them. Those within 0.3 eV can differ, since a flatter band nearby can outweigh that state.", "The rest of the states lies in shells that aren't named, such as most elements' outer s, or in no orbital, as between the atoms. Most metals' empty p shells aren't projected on, so their neighbours' counts and shares take in part of that weight.", "The d shell of Sc is wide enough to take in part of the neighbours' states, so its weight in the filled states can be too high.", "These states are calculated without spin–orbit coupling, which would split Tl 6p.", "The remaining notes are on the crystal's structure and ground state.", "A real form can lie above another if it is made at high pressure or temperature. DFT can also misrank two forms, as r²SCAN puts rutile above anatase, and hcp Co above bcc.", "In a wide-gap oxide of Ti, V, Nb, Ta, Mo or W, the gap in r²SCAN is typically 0 to 15% below the measured edge of absorption, by our tests."], "caution": "The crystal's structure or ground state is in some doubt; see the notes after the results.", "values": {"filled_shells": {"Tl 6s": {"electrons_per_atom": 1.9, "centre_eV": -1.78, "lower_mark_eV": -4.4, "upper_mark_eV": -0.2}, "Tl 6p": {"electrons_per_atom": 0.4, "centre_eV": -2.48, "lower_mark_eV": -4.1, "upper_mark_eV": -0.9}, "Sc 3d": {"electrons_per_atom": 1.1, "centre_eV": -2.81, "lower_mark_eV": -4.2, "upper_mark_eV": -1.1}, "Mo 4d": {"electrons_per_atom": 3.4, "centre_eV": -3.6, "lower_mark_eV": -4.3, "upper_mark_eV": -2.5}, "O 2p": {"electrons_per_atom": 4.8, "centre_eV": -1.89, "lower_mark_eV": -4.0, "upper_mark_eV": -0.4}}, "shares_within_0.3_eV_of_the_valence_band_top_percent": {"O 2p": 81, "Tl 6s": 15, "Mo 4d": 1, "the rest": 2}, "shares_within_0.3_eV_of_the_conduction_band_bottom_percent": {"Mo 4d": 48, "Sc 3d": 26, "O 2p": 21, "Tl 6p": 2, "the rest": 3}, "shares_of_the_highest_filled_state_percent": {"O 2p": 67, "Tl 6s": 29, "Mo 4d": 1, "the rest": 3}, "shares_of_the_lowest_empty_state_percent": {"Mo 4d": 49, "Sc 3d": 30, "O 2p": 18, "the rest": 3}}, "structure": {"cell": {"a": 5.815, "c": 7.42}, "sites": [["Tl", "1a", 0, 0, 0], ["Sc", "1b", 0, 0, 0.5], ["Mo", "2d", "1/3", "2/3", 0.2545], ["O", "2d", "1/3", "2/3", 0.0225], ["O", "6i", 0.1658, 0.8342, 0.3311]], "relaxed_in": "r²SCAN", "starting_structure": "a calculated one from the Materials Project"}, "ground_state": {"method": "r²SCAN", "program": "our DFT code", "energy_above_hull_meV_per_atom": 7, "magnetic_order": "none"}, "notes_on_the_results": {"notes": ["The remaining notes are on the crystal's structure and ground state.", "The crystal lies 7 meV per atom above another structure of this formula, one from the Materials Project in space group Pnma."]}, "run_times": {"this_property": ["Our DFT code, r²SCAN single point with density of states (12 atoms, 100 k-points, 968-point k-mesh for the density of states): 12 s on 16 vCPUs (AMD EPYC)."]}}